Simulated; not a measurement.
{"formula": "BaTm2Te4", "space_group": "Pnma", "property": "Bader charges", "method": {"name": "r²SCAN+rVV10, with Bader's analysis of the density", "program": "our DFT code", "known_error": "In our tests on ten compounds of lanthanides with 4f in the core, our DFT code's charge on the lanthanide was 0.03 to 0.08 e higher than VASP's, and no other element's differed by more."}, "notes": ["A Bader charge is not an oxidation state: in a salt it's usually smaller, and in an alloy it also counts how the atoms share the space.", "Our own script averages the atoms' charges, and gives any maximum of the density on a bond between two like atoms of a non-metal or metalloid to those atoms.", "The values leave out spin–orbit coupling.", "The remaining notes are on the crystal's structure and ground state.", "Tm is calculated as trivalent, with its 4f electrons held in the core, so their moment and levels are left out. Its PAW file is pslibrary's, regenerated with an added f projector that was set by agreement with VASP.", "Tm's empty 4f level may really lie below the conduction band, and narrow the gap.", "Without spin–orbit coupling, a narrow gap in r²SCAN+rVV10 of a compound of Sb, Te, Hg or Tl can be too wide as well as too narrow.", "With spin–orbit coupling a gap in r²SCAN+rVV10 is usually too narrow, so it needn't be nearer the real one than the gap without.", "The ground state's values with spin–orbit coupling are our DFT code's without it, plus the changes that VASP finds in r²SCAN, since our DFT code can't add it with our PAW files that hold 4f electrons in the core."], "caution": "The crystal's structure or ground state is in some doubt; see the notes after the results.", "values": {"mean_charges_e": {"Ba": 1.41, "Tm": 1.81, "Te": -1.26}, "mean_basin_volumes_Å3": {"Ba": 28.3, "Tm": 16.6, "Te": 44.6}}, "structure": {"cell": {"a": 13.605, "b": 4.403, "c": 16.011}, "sites": [["Ba", "4c", 0.2381, 0.25, 0.1702], ["Tm", "4c", 0.0577, 0.25, 0.3903], ["Tm", "4c", 0.0815, 0.25, 0.9037], ["Te", "4c", 0.0909, 0.25, 0.5754], ["Te", "4c", 0.296, 0.25, 0.8426], ["Te", "4c", 0.3742, 0.25, 0.5286], ["Te", "4c", 0.472, 0.25, 0.2842]], "relaxed_in": "r²SCAN+rVV10", "starting_structure": "a measured one from the Crystallography Open Database"}, "ground_state": {"method": "r²SCAN+rVV10", "program": "our DFT code", "energy_above_hull_meV_per_atom": 0, "magnetic_order_without_4f_moments": "none"}, "notes_on_the_results": {"notes": ["The remaining notes are on the crystal's structure and ground state.", "The ground state's band edges weren't searched for again with spin–orbit coupling, so its gap with that may be too wide."]}, "run_times": {"this_property": ["Our DFT code, r²SCAN+rVV10 single point with Bader charges (28 atoms, 60 k-points): 45 s on 16 vCPUs (AMD EPYC)."]}}